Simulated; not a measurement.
{"film": "amorphous Ga–Zn oxide (Ga:Zn = 5:1)", "defect": "two H in an oxygen vacancy", "method": "Plane-wave PAW DFT in VASP 6.6.1, with the potentials In_d, Ga_d_GW, Zn, O and H, at 450 eV, in a periodic amorphous cell of about 72 metal atoms, made self-consistent at the one k-point (¼, ¼, ¼). Each run begins with a rough one in PBEsol, which in a charged cell gives a BRMIX warning, as it starts from neutral atoms. Every run is a single point at a structure that r²SCAN relaxed in our DFT code, in a cell that a learned potential had quenched. A defect's structure is a minimum from a search about one site. It needn't be the lowest there, nor its charge the stable one. The cell has one defect for about 100 O, and a uniform background cancels any charge. Its O are matched to the perfect film's by the least movement, which also names any vacant site, and a distance from the defect is from the nearest of that site and its H. r²SCAN and LAK are meta-GGAs, and HSE06 is a screened hybrid. A quadrupole coupling, as NMR sees it, is C_Q = eQV_zz/h, where V_zz is the largest principal value in size of the electric field gradient at the nucleus, with the atoms at rest and no spin. η is that tensor's asymmetry, from 0 to 1, and near 1 the sign of C_Q means little. Q is 2.85783 for ²H, −25.58 for ¹⁷O, 772 for ¹¹⁵In, 107 for ⁷¹Ga and 122 for ⁶⁷Zn, in mb (Pyykkö, Mol. Phys. 116, 1328, 2018), the last good to 8%. The cores are frozen, so their polarisation is left out. The atoms described are any H, any hydroxyl's O, the nearest metal to any H on metal and, where electrons are trapped, the nearby metal or pair of metals whose spheres gain most s electrons in r²SCAN. Beside an H, those must also match the metals that hold the electrons in our DFT code. If that leaves no O or no metal, the most changed one is added, which is that within 4 Å whose 1s level the defect moves most, up or down. In, Ga and Zn count as bonded to O within 2.65, 2.35 and 2.5 Å, and to H within 2.45, 2.2 and 2.25, and H to O within 1.3.", "film's_making": "The film is modelled by 8 cubic, periodic and stoichiometric cells of 174 atoms, with no surface and no hydrogen of their own. A learned potential cooled each from a melt, at 10 K/ps from 1,900 to 700 K, at no pressure. r²SCAN relaxed the cells to zero pressure, though a cube keeps a shear stress of about 1 GPa, and aged them: it put a vacancy (neutral, and +2) or a proton at each O, or a hydride beside each metal atom, relaxed, undid that and relaxed again, and kept any form that was over 0.04 eV lower with no O–O or metal–metal bond. A wider search can still find lower ones. A sputtered or ALD film isn't made so, and its structure may differ.", "known_errors": "Against PySCF's r²SCAN with all electrons in 11 small molecules, the gradients at In, Ga and Zn were on average 10 to 12% too small with the usual potentials, and 2 to 4% with semicore ones, which free the next s and p shells. With either they were about 4% too small at O, and 3% too large at H. In four cells of amorphous InGaZnO₄, semicore potentials raised In's by 10%, Ga's by 9% and Zn's by 4%. No value here is corrected for that. In five defects' cells with the usual potentials, a cutoff of 600 eV or four k-points moved an element's in r²SCAN by under 1% on average. No larger cell was tried, and no second code has repeated a film.", "lab_check": "Against seven measured couplings of Zn, Ga and O in crystalline oxides and hydroxides, r²SCAN's median miss was 20%, which misses our bar of 15%, LAK's 20% and HSE06's 18%. r²SCAN's were 20 to 26% too small at three Ga, 43% at the one Zn, and up to 17% too large at three O. With semicore potentials, which we tried afterwards, its median miss was 18%. We found none at In or H, or in a film.", "series": "Quadrupole couplings: pairs of H in oxygen vacancies in amorphous Ga–Zn oxide (Ga:Zn = 5:1)", "cell": {"name": "cell 1, site 151", "atoms_with_no_defect": "Ga60 Zn12 O102", "side_Å": 12.77, "film's_density_g/cm³": 5.2}, "charge": "+2", "hydrogen_is": "one H on metal and a hydroxyl", "metals_about_the_vacant_site_in_the_perfect_film": "Ga2Zn2", "atoms_within_4_Å_of_the_defect_or_described_below,_by_their_numbers_in_this_cell,_xyz_in_Å": "the vacant site: 0.27 -0.02 -0.50; H 173: 0.00 0.00 0.00; H 174: 1.42 -0.85 1.91; O 167: 1.08 -0.54 2.79; Ga 48: -1.54 -0.24 -0.24; O 141: 2.29 -1.44 0.52; Zn 69: 0.26 2.09 0.08; Ga 29: 0.22 -0.81 -2.68; O 88: -1.46 -0.50 -2.08; Zn 62: 2.75 0.16 -0.56; O 154: -0.73 1.69 1.70; Ga 4: 0.07 -1.70 3.95; O 99: 1.87 0.12 -2.55; Ga 35: 0.05 1.02 3.17; O 156: 2.09 1.72 0.39; O 92: -0.13 2.34 -1.88; O 157: -1.88 -2.07 0.02; Zn 66: 4.18 -1.44 1.16; O 87: -2.79 1.04 0.09; O 143: 0.80 -2.47 -2.16; O 121: -1.05 -2.64 2.80; Ga 3: 1.91 -2.76 -0.68; O 166: 1.74 -2.61 4.56; Zn 63: 3.30 -2.99 3.42; O 100: 3.48 1.13 3.42; O 129: 0.67 -3.72 0.60; Ga 39: 1.35 1.93 -2.89; Ga 32: 3.29 1.94 1.77; O 89: -0.99 -0.14 4.24; O 150: 4.32 0.50 0.72; O 119: 4.58 -1.62 3.05; Ga 54: -1.07 -3.37 1.13; O 85: 1.01 1.97 4.36; Ga 57: -2.51 2.11 1.99; Ga 6: 2.55 1.10 5.07; O 117: 3.51 -4.17 1.95; O 146: -0.38 -0.39 -4.35; O 73: 3.52 -1.92 -1.80", "nuclei": [{"nucleus": "²H of atom 173", "is": "an H on metal", "neighbours_(and_how_many_O_each_metal_has)": "Ga at 1.57 Å (3 O), Zn at 2.11 Å (4 O); nearest O at 2.51 and 2.59 Å", "C_Q_MHz": {"r²SCAN": 0.068, "LAK": 0.071, "HSE06": 0.068}, "η": {"r²SCAN": 0.12, "LAK": 0.13, "HSE06": 0.13}}, {"nucleus": "²H of atom 174", "is": "a hydroxyl's H", "neighbours_(and_how_many_O_each_metal_has)": "nearest O at 0.996 and 1.74 Å; its O has Ga at 1.90 Å (4 O), Ga at 1.93 Å (5 O)", "C_Q_MHz": {"r²SCAN": 0.203, "LAK": 0.201, "HSE06": 0.203}, "η": {"r²SCAN": 0.07, "LAK": 0.07, "HSE06": 0.07}}, {"nucleus": "¹⁷O of atom 167", "is": "a hydroxyl's O", "neighbours_(and_how_many_O_each_metal_has)": "Ga at 1.90 Å (4 O), Ga at 1.93 Å (5 O); H at 0.996 Å", "from_the_defect_Å": 1.0, "in_the_perfect_film": "Ga at 1.85 Å (5 O), Ga at 1.86 Å (5 O), Zn at 1.99 Å (4 O)", "moved_from_there_Å": 0.14, "in_the_perfect_film_in_r²SCAN": {"C_Q_MHz": 3.04, "η": 0.58}, "C_Q_MHz": {"r²SCAN": 6.29, "LAK": 6.09, "HSE06": 6.42}, "η": {"r²SCAN": 0.84, "LAK": 0.92, "HSE06": 0.83}}, {"nucleus": "⁷¹Ga of atom 48", "is": "the nearest metal to an H on metal", "neighbours": "O at 1.83, 1.86 and 1.88 Å; H at 1.57 Å; nearest metal Zn at 2.96 Å", "from_the_defect_Å": 1.57, "in_the_perfect_film": "O at 1.83, 1.87, 1.90, 2.00 and 2.18 Å; nearest metal Zn at 2.88 Å", "moved_from_there_Å": 0.2, "in_the_perfect_film_in_r²SCAN": {"C_Q_MHz": 23.1, "η": 0.83}, "C_Q_MHz": {"r²SCAN": 21.2, "LAK": 21.2, "HSE06": 21.9}, "η": {"r²SCAN": 0.82, "LAK": 0.81, "HSE06": 0.81}}], "other_atoms_within_4_Å": {"columns": "the atom (and its neighbours), its distance from the defect in Å, C_Q in MHz in the perfect film in r²SCAN, the same here in r²SCAN, LAK and HSE06, and η here in r²SCAN", "rows": ["O 141 (GaZn2, was GaZn3) 1.74 3.68 -2.85 -2.71 -2.94 0.96", "Zn 69 (4 O and 1 H, was 5 O) 2.11 27.8 12.5 12.7 12.7 0.29", "Ga 29 (4 O, was 5 O) 2.32 12.0 26.6 26.5 27.3 0.45", "O 88 (Ga3, was Ga4) 2.40 1.60 5.43 5.11 5.60 0.08", "Zn 62 (4 O) 2.48 -29.5 -17.0 -17.2 -17.3 0.79", "O 154 (Ga2Zn, was Ga3Zn) 2.51 2.58 5.47 5.10 5.64 0.41", "Ga 4 (5 O) 2.59 12.8 8.4 8.4 8.7 0.25", "O 99 (Ga3Zn, was Ga3) 2.60 6.11 2.25 -2.14 2.37 0.99", "Ga 35 (4 O, was 5 O) 2.64 14.9 23.4 23.7 24.1 0.80", "O 156 (GaZn2, was Ga2Zn2) 2.67 -2.10 -4.35 -4.13 -4.50 0.88", "O 92 (Ga2Zn) 2.77 5.28 5.60 5.33 5.73 0.58", "O 157 (Ga3) 2.80 6.18 6.43 6.02 6.62 0.05", "Zn 66 (4 O) 2.92 -12.9 14.2 14.5 14.6 0.15", "O 87 (Ga3) 2.98 -5.42 5.32 4.92 5.52 0.96", "O 143 (Ga3) 3.01 5.81 5.92 5.60 6.04 0.31", "O 121 (Ga2Zn) 3.17 5.83 5.83 5.42 6.03 0.56", "Ga 3 (5 O) 3.19 -19.2 -19.2 -19.4 -20.0 0.65", "O 166 (Ga2Zn2) 3.20 -1.69 -2.77 -2.65 -2.84 0.18", "Zn 63 (3 O, was 4 O) 3.23 28.8 45.5 46.5 46.1 0.07", "O 100 (Ga3) 3.23 4.71 4.97 4.63 5.20 0.71", "O 129 (Ga3) 3.25 5.89 6.13 5.69 6.34 0.63", "Ga 39 (4 O) 3.27 7.5 14.9 15.0 15.6 0.55", "Ga 32 (5 O) 3.37 -7.7 -17.4 -17.7 -18.3 0.29", "O 89 (Ga3) 3.42 5.76 6.07 5.74 6.25 0.57", "O 150 (Ga2Zn2, was Ga2Zn) 3.42 4.55 -2.83 -2.67 -2.94 0.83", "O 119 (GaZn2) 3.45 4.56 4.63 4.36 4.74 0.89", "Ga 54 (4 O) 3.63 10.0 11.1 11.1 11.5 0.64", "O 85 (Ga3) 3.76 4.84 4.27 3.99 4.42 0.82", "Ga 57 (5 O) 3.84 24.3 -24.4 -24.6 -25.5 0.89", "Ga 6 (5 O) 3.88 24.6 20.3 20.3 21.0 0.24", "O 117 (GaZn2) 3.93 6.26 5.73 5.45 5.87 0.11", "O 146 (Ga3) 3.93 4.25 4.35 4.05 4.54 0.74", "O 73 (Ga3) 3.98 5.85 4.42 4.20 4.55 0.81"]}, "run_times": ["r²SCAN ground state, with core levels and field gradients, in VASP, 2 runs (174 to 175 atoms): 501 to 551 s each on 16 vCPUs (Intel Xeon).", "LAK ground state, with core levels and field gradients, in VASP (175 atoms): 466 s on 16 vCPUs (AMD EPYC).", "HSE06 ground state, with core levels and field gradients, in VASP (175 atoms): 2,965 s on 16 vCPUs (Intel Xeon)."]}